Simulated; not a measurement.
{"formula": "Cu12Au3Zn", "space_group": "P4/mmm", "property": "optical response and colour of a metal", "method": {"name": "r²SCAN", "program": "dft", "known_error": "In our tests on 21 metals, its reflectance near 633 nm missed the measured one by 4 percentage points in the median, but by 19 to 28 in copper, TiN and AuAl₂, and in an earlier test by 38 in VN."}, "notes": ["The spectrum is that of independent particles, without local fields or spin–orbit coupling. The free electrons' damping isn't calculated, but taken as 0.1 eV. The transitions between bands are smeared by 0.1 eV, and their lifetimes, which would smooth peaks and dips, are left out.", "A reflectance is a flat surface's at normal incidence, and the colour is that of its mirror reflection in daylight. They and ε are means over polarisations. The film is free-standing and has that mean ε, and the sunlight is AM1.5G. The sphere is far smaller than the wavelength, and a value for a range is a mean over photon energy.", "r²SCAN puts the filled d bands of Cu too high, so any transitions from them begin too low, in a true metal by some tenths of an eV.", "The lowest plasmon is taken as the first energy at which ε₁ rises through zero with an ε₂ under 2, or under 5 if that zero is sharp."], "values": {"unscreened_plasma_energy_of_free_electrons_eV": 7.89, "least_unscreened_plasma_energy_over_polarisations_eV": 7.83, "polarisation_of_plasmon_and_onset": "none, as they are those of the mean ε", "lowest_plasmon_eV": null, "interband_onset_eV": null, "reflectance_percent": {"450 nm": 55, "550 nm": 66, "633 nm": 75, "650 nm": 78}, "permittivity_at_633_nm": {"ε1": -11, "ε2": 7.1}, "interband_ε2": {"0.5 eV": 74, "0.75 eV": 21, "1 eV": 8.9, "1.25 eV": 4.3, "1.5 eV": 2.5, "2 eV": 6.7, "3 eV": 6.8, "5 eV": 5.6}, "plasmonic_quality_−ε1/ε2_at_633_nm": 1.6, "colour_CIELAB": {"L*": 85, "a*": 2, "b*": 10, "C*": 11}, "sunlight_absorbed_by_an_opaque_piece_percent": 20, "daylight_through_a_10_nm_film_percent": 42, "width_of_hyperbolic_range_eV": 0.0, "absorption_of_a_small_sphere_in_water_um2_per_um3": {"400 to 700 nm": 29, "700 to 1350 nm": 1.1}, "mean_interband_ε2_from_800_to_2500_nm": 16}, "structure": {"cell": {"a": 3.711, "c": 14.825}, "sites": [["Cu", "1a", 0, 0, 0], ["Cu", "1b", 0, 0, 0.5], ["Cu", "2g", 0, 0, 0.2554], ["Cu", "4i", 0, 0.5, 0.1272], ["Cu", "4i", 0, 0.5, 0.382], ["Au", "1c", 0.5, 0.5, 0], ["Au", "2h", 0.5, 0.5, 0.2539], ["Zn", "1d", 0.5, 0.5, 0.5]], "relaxed_in": "r²SCAN", "starting_structure": "a calculated one from the Alexandria database"}, "ground_state": {"method": "r²SCAN", "program": "dft", "energy_above_hull_meV_per_atom": 8, "magnetic_order": "none"}, "notes_on_the_results": {"notes": ["The free electrons' plasma energy is 7.89 eV (7.8 across c and 8.0 along c). The mean ε₁ first rises through zero at 9.06 eV, but with an ε₂ of 2.3 that is too damped to count as a plasmon. With such a loss a zero counts only if its width is under a fifth of its energy, and this one's width is more than that energy. The mean ε has no plasmon up to 22 eV.", "Up to 8 eV, the mean ε₂ of the transitions between bands has a local peak of 7.6 at 3.6 eV. It is already over 1 at 0.3 eV, the lowest energy that is looked at, so no onset is given.", "The absorption of a small sphere of it in water has no strong, clear peak between 0.5 and 5 eV, but rises to 86 μm² per μm³ by 5 eV. The sphere's plasmon needs ε₁ near −3.5 and a small ε₂."]}, "run_times": {"this_property": ["r²SCAN single point with independent-particle optics (16 atoms, 288 k-points, 220 bands, k·p interpolation between the k-points): 3.8 min on 4 vCPUs (Intel Xeon)."]}}